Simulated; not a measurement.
{"formula": "V4Mn5Ru", "space_group": "P4/mmm", "property": "magnetic ordering temperature, exchange couplings and magnons", "method": {"name": "r²SCAN linear response, with a classical Monte Carlo", "program": "The DFT code and UppASD 6.0.2"}, "notes": ["The spins are turned slightly, with all the electrons free to relax, and the energy is mapped on E = −Σ J e·e over pairs of unit vectors, so a positive J favours parallel spins.", "The Curie–Weiss temperature is much rougher than an ordering temperature, and can have the wrong sign where couplings compete.", "A coupling's neighbours are the number of such pairs that an atom of its first site has, on average.", "An element's sites are numbered as they come in the structure.", "The remaining notes are on the crystal's structure and ground state.", "r²SCAN can give a metal moments that are too large, or that the real one lacks, and can choose the wrong order.", "r²SCAN's large moments on V or Mn made several metals' volumes over 5% too large in our tests."], "caution": "Some of these results are doubtful; see the notes after them.", "structure": {"cell": {"a": 2.992, "c": 14.934}, "sites": [["V", "2g", 0, 0, 0.0995], ["V", "2g", 0, 0, 0.2988], ["Mn", "1c", 0.5, 0.5, 0], ["Mn", "2h", 0.5, 0.5, 0.1996], ["Mn", "2h", 0.5, 0.5, 0.3988], ["Ru", "1b", 0, 0, 0.5]], "relaxed_in": "r²SCAN", "starting_structure": "a calculated one from the Alexandria database"}, "values": {"curie_temperature_K": 2480, "mean_field_temperature_K": 3560, "curie_weiss_temperature_K": -5620, "model_keeps_the_order": true, "magnon_bandwidth_meV": 874, "spin_wave_stiffness_meV_Å2": 4250, "exchange_stiffness_pJ_per_m": 53, "mean_spins_with_what_they_induce_μB": {"V1": 2.36, "V2": 2.54, "Mn1": 2.59, "Mn2": 2.58, "Mn3": 3.12}, "chief_couplings": [{"pair": "V2–Mn2", "distance_Å": 2.58, "neighbours": 4, "spins": "opposed", "J_meV": -165.6}, {"pair": "V1–Mn1", "distance_Å": 2.58, "neighbours": 4, "spins": "opposed", "J_meV": -155.6}, {"pair": "V2–Mn3", "distance_Å": 2.59, "neighbours": 4, "spins": "opposed", "J_meV": -116.9}, {"pair": "V2–Mn3", "distance_Å": 4.99, "neighbours": 4, "spins": "opposed", "J_meV": -10.4}, {"pair": "V1–Mn2", "distance_Å": 2.59, "neighbours": 4, "spins": "opposed", "J_meV": -152.5}, {"pair": "V1–V1", "distance_Å": 2.97, "neighbours": 1, "spins": "parallel", "J_meV": -74.2}, {"pair": "V1–V1", "distance_Å": 2.99, "neighbours": 4, "spins": "parallel", "J_meV": -71.7}, {"pair": "Mn2–Mn3", "distance_Å": 2.97, "neighbours": 1, "spins": "parallel", "J_meV": -26.5}, {"pair": "V2–V2", "distance_Å": 2.99, "neighbours": 4, "spins": "parallel", "J_meV": -77.5}, {"pair": "V1–V2", "distance_Å": 2.98, "neighbours": 1, "spins": "parallel", "J_meV": -69.9}]}, "ground_state": {"method": "r²SCAN", "program": "dft", "energy_above_hull_meV_per_atom": 38, "magnetic_order": "ferrimagnetic"}, "notes_on_the_results": {"notes": ["Its ordering temperature is far above any that has been measured, so it is probably much too high.", "In this calculation it is a metal. The moment on Ru (0.25 μB) counts as induced, and not as a spin. Induced moments are by Hirshfeld's partitioning.", "All of one atom's couplings add up to: V1 +954, V2 +916, Mn1 +984, Mn2 +996, Mn3 +464 meV. In such a sum each counts as positive where it favours this order. The model fades them out between 12 and 24 Å, and each sum is of the faded ones, though the chief couplings are given whole. Couplings that aren't listed change these sums markedly. In the model, parallel spins lie 1200 meV per spin above this order, with the structure held.", "In the model this order is stable against every small turn, so no spiral, canting or other order lies lower.", "Couplings that oppose this order cancel 36% of those that favour it. The Monte Carlo's figure is sensitive to errors in that share. In a ferrimagnet the Curie–Weiss temperature describes only the susceptibility far above the transition, and says little about the transition itself.", "The magnons are from linear spin-wave theory without anisotropy. Their stiffness is the geometric mean of three principal values that run from 3900 to 5100 meV Å². The higher magnons would be broadened by the electrons' spin flips.", "The response is on a k-mesh of 648 points, with a smearing of 0.1 eV.", "A metal's distant couplings converge slowly. In our test on 142 metals of up to 16 atoms, by the force theorem, a k-mesh 1.5 times as fine, with the couplings faded out by 36 Å, changed the mean-field temperature by a median 1%. It changed those stiffnesses and magnon speeds that we would give as values by a median 3%, and one in ten by over 14%, and it reversed the order's stability against small turns in 9 of the metals."]}, "run_times": {"this_property": ["r²SCAN single point (10 atoms, 128 k-points, spin-polarised, light settings): 14 s on 4 vCPUs (Intel Xeon).", "r²SCAN single point with exchange couplings (10 atoms, 648 k-points, spin-polarised): 20 min on 8 vCPUs (Intel Xeon).", "UppASD, classical Heisenberg Monte Carlo temperature scan with the model's ground state and spin waves (9 spins and 17,355 couplings per cell, supercells of some thousands of spins): 24 min on 4 vCPUs (AMD EPYC).", "Together these used 4.3 vCPU-hours."]}}